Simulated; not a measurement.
{"formula": "TbMgCo4", "space_group": "F-43m", "property": "surface energy and work function", "of": {"face": "(1 1 1)", "terminations": ["Tb, with 3 Co at 1.52 Å beneath it as cut", "Co, with Mg at 0.51 Å beneath it as cut"]}, "method": {"name": "r²SCAN on a slab", "program": "our DFT code", "known_error": "In our r²SCAN tests on four faces of Fe and Ni, work functions were 0.25 to 1.0 eV too low, and Fe's mean surface energy matched measurement; other magnets' are untested."}, "notes": ["The slab was started in the crystal's magnetic order, and no other was tried at the face.", "The surface stress is rough: in our test on one face of a metal, it went from 0.8 to 1.9 N/m with the mesh and the thickness.", "The moments are sizes, for each element's outermost atoms, however deep those lie. Each is within a sphere whose radius is about 0.4 of its atom's shortest bond, so a change in that bond at the face changes the value by that alone.", "The cut breaks 28.2 Tb–Co (2.91 Å), 14.1 Co–Co (2.48 Å), 14.1 Mg–Co (2.91 Å) and 14.1 Tb–Mg (3.04 Å) bonds per nm², for the two new faces together.", "The slab's two sides differ, so its energy and stress are their means, and any pair of numbers is in the order of the terminations.", "The slab is bare and stoichiometric. A learned potential (PET-OMat) chose its cut and starting positions, from which r²SCAN relaxed it, with its middle held. A reconstruction may have been missed, and no other thickness was tried.", "The remaining notes are on the crystal's structure and ground state.", "Tb is calculated as trivalent, with its 4f electrons held in the core, so their moment and levels are left out. Its PAW file is pslibrary's, regenerated with an added f projector that was set by agreement with VASP.", "r²SCAN puts the magnetic metals Cr, Fe and Co too low in energy beside many of their compounds, so one that has been made can seem unstable, most of all where that element is among its competing phases.", "r²SCAN can give a metal moments that are too large, or that the real one lacks, and can choose the wrong order."], "values": {"mean_surface_energy_J_per_m2": 1.69, "work_function_eV": [2.32, 3.46], "mean_tensile_surface_stress_averaged_over_directions_N_per_m": 2.9, "outer_atoms_move_out_from_slab_middle_A": [{"Tb": 0.07}, {"Co": -0.29}], "moment_within_spheres_of_topmost_atoms_μB": [{"Co": 1.7}, {"Co": 2.0}], "their_moment_within_spheres_in_the_crystal_μB": [{"Co": 1.71}, {"Co": 1.71}]}, "structure": {"cell": {"a": 7.016}, "sites": [["Tb", "4a", 0, 0, 0], ["Mg", "4c", 0.25, 0.25, 0.25], ["Co", "16e", 0.6252, 0.6252, 0.6252]], "relaxed_in": "r²SCAN", "starting_structure": "a calculated one from the Materials Project", "slab": {"atoms": 18, "thickness_A": 12.2, "surface_cell": {"a": 4.96, "b": 4.96, "gamma": 120.0}}}, "ground_state": {"method": "r²SCAN", "program": "our DFT code", "energy_above_hull_meV_per_atom": 24, "magnetic_order_without_4f_moments": "ferromagnetic"}, "notes_on_the_results": {"notes": ["Another cut of this face gives 1.62 J/m², as the mean of its two sides."]}, "run_times": {"this_property": ["The learned potential PET-OMat, first guess at the structure, which DFT may not use (6 atoms): 8 s on 4 vCPUs (AMD EPYC).", "The learned potential PET-OMat, screening and relaxations of candidate slabs, 3 runs (at most 96 atoms): from 32 s (1 face) to 2.2 min (7 faces) on 16 vCPUs, summing to 3.4 min.", "Our DFT code, r²SCAN relaxation in a fixed cell (18 atoms, 64 k-points, spin-polarised, cell with vacuum, 4 steps): 1.8 min on 4 vCPUs (Intel Xeon 6975P-C).", "Our DFT code, r²SCAN relaxation in a fixed cell, 4 runs (spin-polarised, cell with vacuum, 5 steps): from 1.7 min (18 atoms, 64 k-points) to 4.3 min (30 atoms, 48 k-points) on 16 vCPUs, summing to 11 min.", "Our DFT code, r²SCAN relaxation in a fixed cell (30 atoms, 48 k-points, spin-polarised, cell with vacuum, 7 steps): 9 s on one H100 GPU.", "Our DFT code, r²SCAN single point, 4 runs (spin-polarised): from 85 s (18 atoms, 121 k-points, cell with vacuum) to 22 min (12 atoms, 1,216 k-points) on 4 vCPUs, summing to 31 min.", "Our DFT code, r²SCAN single point, 7 runs (spin-polarised): from 2.0 min (12 atoms, 1,232 k-points) to 6.8 min (36 atoms, 64 k-points, cell with vacuum) on 16 vCPUs, summing to 24 min.", "Together these used 12 vCPU-hours and 9 s of an H100.", "These runs were for 6 cuts of its faces together."]}}